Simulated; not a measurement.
{"material": "amorphous SiO₂/largely crystalline HfO₂ with an oxide layer of 75% Pb and 25% Sc", "family": "dipole layers between amorphous silica and largely crystalline hafnia", "design": {"dopant": "Sc", "codopant": "Pb", "share": 75}, "added_cations_1e14_per_cm2": {"Pb": 5.44, "Sc": 1.81}, "method": "Learned potentials made this structure. NEP89 quenched the two films, and PET-MAD relaxed them, and then, with every mass set to 25 u, melted the middle of the stack at 5000 K, held it at 3200 K for 4.5 ps, cooled it to 1400 K in 9 ps and then to 100 K, and relaxed it. r²SCAN in our DFT code at 500 eV (PAW, Γ point, dipole correction) then relaxed it for up to 12 steps, towards 0.12 eV/Å. Atoms tagged 0 stayed where the potentials put them, and those tagged 2 moved as one body. The undoped stacks' and crystalline oxides' values were calculated beforehand in our DFT code, with the same PAW files. A threshold shift is the vacuum step of a blank, which is the same stack with a layer of HfO₂, less this stack's.", "check_against_measurements": {"summary": "This method missed its check against measured shifts twice. At first, against the stack with no layer, only three of La, Al, Y, Mg and Sc had the right sign, where four were asked. The blank was brought in after that, and Ti, Ta, Sr and three lanthanides were tried, the last with Y standing in for them in the melt. Differences between layers were then 0.32 V off (root mean square), where 0.25 was allowed and predicting no change gives 0.44. Against the blank, ten of the 11 shifts were too negative, and two of the three measured as positive weren't reproduced. The most negative shift was about twice the largest reported for it, and for the four new elements with negative measured shifts, differences were no better than predicting none. So the check supports a large change's direction, and not its size. Most measured doses are unknown, and two values are inferred from abstracts. The other elements, and the gap, thickness and energy, are unchecked.", "properties": {"threshold shift": {"bar": "missed, with differences between layers 0.32 V off, where 0.25 was allowed and predicting no change gives 0.44, and two of three measured positive shifts not reproduced", "least_change_taken_as_resolved": "0.75 V"}}}, "limits": "There is no silicon channel, gate metal or fixed charge, and the layer was put at the interface by hand. The potentials have no explicit long-range electrostatics. PET-MAD's energies favour large dipoles more than r²SCAN's do, so it probably exaggerates differences between layers. The slab's free faces can set its gap. The melt's height is fixed by an assumed volume for each oxide, which the added thickness mostly repeats.", "zero_of_the_shifts": "The blank only adds HfO₂ to HfO₂, which should shift nothing, yet its vacuum step lies 0.26 ± 0.05 V from that of the stack with no layer, for an unknown cause. So the zero of these shifts is unsure by about that much, and those from the blank were mostly more negative than the measured ones.", "cells": 127, "threshold_shift_V": {"mean": -0.781, "standard_error": 0.069}, "added_thickness_angstrom": {"mean": 2.823, "standard_error": 0.025}, "slab_gap_r2SCAN_plus_HSE06_opening_eV": {"mean": 4.092, "standard_error": 0.041}, "energy_per_cation_from_crystalline_oxide_eV": {"mean": -0.283, "standard_error": 0.032}, "single_cells_shifts_V": [-0.17, -0.78, -0.07, -1.44, -1.68, 0.35, -0.57, -1.52, -1.7, -0.22, -0.07, -0.01, -0.67, -0.16, 1.22, -0.59, -0.92, -1.26, -0.02, -0.88, -1.78, -1.23, -0.58, 0.13, -1.2, -0.67, -2.27, -1.32, 0.61, 0.08, -0.68, -0.67, -0.9, -1.14, 0.16, -1.13, -0.7, -0.44, -0.34, -1.0, 0.29, 0.37, 0.28, -0.94, -0.77, -0.82, -0.7, 0.26, -0.83, -2.17, -0.16, -0.36, -1.35, -0.32, -0.33, -1.61, -1.88, -0.62, -0.11, -2.12, -1.21, -0.53, -1.33, -0.24, -1.92, -0.15, -0.59, -1.39, -0.7, -0.06, -0.92, -0.11, -0.86, -0.5, -0.35, -2.65, -0.92, -0.51, -1.91, -0.67, -2.14, 0.19, -1.01, -2.25, -0.54, -1.15, -0.85, -1.49, -2.34, -2.1, -2.18, -1.2, 0.39, 0.42, -0.4, -0.61, -1.09, -0.25, -1.3, -1.54, -1.36, -0.84, 0.49, -3.53, -0.7, -0.38, -1.59, -0.87, -0.37, -0.51, -0.46, -1.31, -0.66, -0.55, -0.28, -0.46, -1.02, -0.05, -1.96, 0.15, -0.04, 0.6, -0.73, -0.03, -1.37, -1.99, -0.25], "report": "Means over 127 cells, each ± its standard error. Learned potentials melted, quenched and relaxed them, and r²SCAN relaxed their middles further.\nLeft out: 1 because the gap was under 0.2 eV.\nThreshold shift from the blank: −0.78 ± 0.07 V. Single cells scatter by 0.78 V, with quartiles of −1.28, −0.68 and −0.24 V.\nThat is a dipole of −0.29 ± 0.03 D for each added cation, counted positive where the hafnia's side is positive.\nFrom the stack with no layer, the shift would be −0.51 ± 0.07 V. The check against measurements didn't settle which zero is better.\nFormal ionic charges on the same atoms, with no electronic screening, would give −3.92 ± 0.39 V from the blank.\nIn 4 of the cells, HSE06 at fixed atoms moves the shift by −0.04 ± 0.01 V. That isn't included.\nNo measured shift was compared for Pb.\nMeasured with Sc alone, in other stacks: −0.05 V for a whole film of its oxide, with fixed charge taken out (Adachi et al., ECS Transactions 11(4), 157, 2007).\nPb: effective coordination number 3.5, with Pb–O bonds of 2.35 Å. Of its oxygens, 41% also bind Si and 63% Hf. Its depths have a standard deviation of 2.2 Å.\nSc: effective coordination number 4.8, with Sc–O bonds of 2.06 Å. Of its oxygens, 35% also bind Si and 65% Hf. Its depths have a standard deviation of 2.1 Å.\nAgainst the stack with no layer, Si–O–Si bridges change by −0.8 ± 0.2 a cell, and oxygens on just one Si by +1.7 ± 0.3. Against the blank, whose HfO₂ itself opens about two bridges, they change by +1.2 ± 0.2 and −2.4 ± 0.4.\nThickness added to the stack with no layer: +2.82 ± 0.03 Å. The melt was held 2.86 Å taller, by an assumed 39.4 Å³ for each added cation with its oxygen, so this thickness mostly repeats an input.\nGap of the whole slab: 4.09 ± 0.04 eV, against 5.09 in the blank. It is r²SCAN's mean of 3.33 eV, plus the 0.76 eV that HSE06 adds in 4 of the cells.\nIn r²SCAN the highest filled state lies 79% on O, 16% on Pb, with 17% in the two unmelted outer layers. In r²SCAN the lowest empty state lies 49% on Pb, 39% on O, 8% on Hf, with 10% in the two unmelted outer layers. A state's shares are as our DFT code divides it among the atoms, and another division would give other shares.\nEnergy to take in a cation from PbO (space group 129, relaxed in r²SCAN in VASP) and Sc₂O₃ (space group 206, relaxed in r²SCAN in VASP): −0.28 ± 0.03 eV. It includes what the fast quench leaves in the glass.\nr²SCAN's root mean square force on the melted atoms was 0.19 eV/Å before it relaxed them. The largest force left in a cell has a median of 0.10 eV/Å, and is at most 1.56.", "run_times": ["melt and quench of 2 cells with the learned potential PET-MAD, 64 runs (161 atoms): 2,574 to 8,389 s each on 4 vCPUs (AMD EPYC, Intel Xeon).", "r²SCAN relaxation in our DFT code, 128 runs (161 atoms): 114 to 1,259 s each on 16 vCPUs (AMD EPYC, Intel Xeon).", "HSE06 single point in our DFT code, 4 runs (161 atoms): 429 to 962 s each on 16 vCPUs (AMD EPYC, Intel Xeon)."]}